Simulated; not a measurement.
{"formula": "CrNbF6", "space_group": "P-1", "property": "dielectric response", "method": {"name": "r²SCAN+U (U = 1 eV on Cr) finite displacements for the vibrations and the Born charges, by forces and Berry phases, and HSE06 perturbation theory for the electronic permittivity, at 0 K, in its magnetic order", "program": "dft", "known_error": "In our tests of this method on magnetic insulators in which HSE06 gave a value, most of them with a U, the electronic permittivity was typically 5% from the measured one (12 crystals, whose mean errors reached 10%), and the static one typically 7% (15, many measured at room temperature, whose mean errors reached 21%), but no tested crystal had a moment on a 4d or 5d metal."}, "notes": ["Perturbation theory here doesn't take r²SCAN with spin, so the electronic permittivity is HSE06's, on the same structure.", "The indices and the reflectance, at normal incidence, hold well below the gap and above the vibrations, and the polarisability is by Clausius and Mossotti's relation. A single permittivity is a mean over directions, and the single index and the reflectance follow from the mean electronic permittivity. The principal indices are listed lowest first, and the birefringence is their spread.", "Tensors have x along a and y in the plane of a and b, and a Born tensor is that of the atom at its site's listed position, with a row for each direction of the field. An element's sites are numbered in the structure's order.", "The listed frequencies are harmonic, at Γ and transverse, with each degenerate set given once. Stability away from Γ wasn't calculated.", "The remaining notes are on the crystal's structure and ground state.", "r²SCAN+U can choose the wrong magnetic order, or give one to a crystal that really has none."], "caution": "Some of these results are doubtful; see the notes after them.", "structure": {"cell": {"a": 5.174, "b": 5.203, "c": 5.565, "alpha": 63.89, "beta": 89.95, "gamma": 62.65}, "sites": [["Cr", "1a", 0, 0, 0], ["Nb", "1f", 0.5, 0, 0.5], ["F", "2i", 0.1294, 0.1121, 0.2578], ["F", "2i", 0.2542, 0.1207, 0.7571], ["F", "2i", 0.4065, 0.4499, 0.2747]], "relaxed_in": "r²SCAN+U (U = 1 eV on Cr)", "starting_structure": "a calculated one from the Alexandria database"}, "values": {"static_permittivity": 6.51, "electronic_permittivity": 2.44, "ionic_permittivity": 4.07, "refractive_index": 1.56, "principal_refractive_indices": [1.534, 1.548, 1.603], "birefringence": 0.069, "reflectance_below_the_gap": 0.048, "electronic_polarisability_Å3_per_formula_unit": 8.95, "static_permittivity_tensor": [[5.35, -0.73, 0.55], [-0.73, 7.54, 0.2], [0.55, 0.2, 6.64]], "electronic_permittivity_tensor": [[2.36, 0.01, 0.01], [0.01, 2.46, -0.09], [0.01, -0.09, 2.49]], "born_charges_e": [{"site": "Cr", "mean": 2.37, "tensor": [[2.58, 0.39, -0.02], [-0.19, 2.0, 0.34], [0.04, 0.36, 2.54]]}, {"site": "Nb", "mean": 4.72, "tensor": [[4.5, -0.36, -0.31], [0.23, 4.9, -0.53], [0.13, -0.55, 4.76]]}, {"site": "F1", "mean": -1.16, "tensor": [[-1.57, -0.31, -0.77], [-0.39, -0.71, -0.27], [-0.87, -0.25, -1.21]]}, {"site": "F2", "mean": -1.16, "tensor": [[-1.25, 0.49, 0.78], [0.47, -0.99, -0.5], [0.73, -0.49, -1.24]]}, {"site": "F3", "mean": -1.22, "tensor": [[-0.71, -0.2, 0.15], [-0.11, -1.75, 0.86], [0.06, 0.84, -1.2]]}], "infrared_active_frequencies_cm-1": [97, 151, 164, 172, 201, 222, 223, 367, 378, 499, 502, 558], "permittivity_that_each_adds": [1.06, 0.23, 0.09, 0.79, 0.09, 0.12, 0.25, 0.09, 0.03, 0.47, 0.48, 0.37], "other_optical_frequencies_cm-1": [95, 111, 178, 216, 235, 258, 479, 509, 601], "highest_polar_longitudinal_frequency_cm-1": 684}, "ground_state": {"method": "r²SCAN+U", "program": "dft", "energy_above_hull_meV_per_atom": 30, "magnetic_order": "antiferromagnetic", "kind_of_order_is_decided_in_this_method": false}, "notes_on_the_results": {"notes": ["Of the 4.07 that the ions add to the mean permittivity, 1.06 comes from the vibration at 97 cm⁻¹ (kinetic energy 88% F), 0.79 from that at 172 cm⁻¹ (67% Cr and 29% F) and 0.48 from that at 502 cm⁻¹ (81% F and 11% Nb). The polar vibrations' mean frequency, weighted by what each adds and taken over inverse squares, is 155 cm⁻¹.", "The lowest optical vibration's kinetic energy is 100% F, and the highest one's 100% F.", "Where the gap without exact exchange is narrow or closed, as it is here, HSE06's electronic permittivity can be far off.", "The structure's symmetry forbids piezoelectricity.", "For comparison, the crystal was relaxed again and calculated wholly in PBEsol, with a U of 2.8 eV on Cr and 3.5 eV on Nb. Its volume there is 10.2% larger. Its gap on the k-mesh is then 2.13 eV. That gives a mean electronic permittivity of 2.50 and a static one of 6.12, with the lowest vibration at 59 cm⁻¹. That relaxation, and any run in PBEsol with phonons or Berry phases, count in this record's times, but not in its values.", "The remaining notes are on the crystal's structure and ground state.", "The magnetic order is undecided, since the lowest states are too close to rank with confidence.", "The gap depends on the order: in r²SCAN+U and on the same k-points, another state, with a net moment of 5.0 μB per formula unit, has a gap that is 0.15 eV narrower.", "The crystal has moments on Nb, which has no U, and in our tests on such compounds the gap in r²SCAN+U was typically a third of HSE06's."]}, "run_times": {"this_property": ["r²SCAN+U finite-difference Γ-point phonons with their ground state (16 atoms, 96 k-points, spin-polarised): 7.5 min on 16 vCPUs (Intel Xeon).", "r²SCAN+U single point with Berry-phase polarisation, 25 runs (16 atoms, 245 k-points, spin-polarised): 19 s to 2.2 min each on 16 vCPUs, summing to 35 min.", "HSE06 single point (16 atoms, 36 k-points, spin-polarised): 4.6 min on 16 vCPUs (Intel Xeon).", "HSE06 DFPT permittivity and Born charges with their ground state (16 atoms, 36 k-points, further k-points of its own for the field's response, spin-polarised): 6.2 min on 32 vCPUs (Intel Xeon).", "PBEsol+U single point, 4 runs (16 atoms, spin-polarised): from 9 s (24 k-points, light settings) to 26 s (48 k-points) on 4 vCPUs (Intel Xeon), summing to 72 s.", "PBEsol+U search for the lowest filling of the orbitals, 2 runs (16 atoms, 12 k-points, spin-polarised, light settings): 7 to 46 s each on 4 vCPUs (Intel Xeon).", "PBEsol+U relaxation, 3 runs (16 atoms, spin-polarised): from 9 s (150 k-points, 2 steps) to 18 s (48 k-points, 10 steps) on 16 vCPUs, summing to 37 s.", "PBEsol+U single point with band energies, 2 runs (16 atoms, 150 k-points, spin-polarised): 23 s (bands at 144 k-points) and 26 s (bands at 45 k-points) on 16 vCPUs (Intel Xeon).", "PBEsol+U DFPT Γ-point phonons, permittivity and Born charges with their ground state (16 atoms, 60 k-points, further k-points of its own for the field's response, spin-polarised): 45 s on 16 vCPUs (AMD EPYC).", "Together these used 16 vCPU-hours."]}}